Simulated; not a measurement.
{"formula": "HfNbMnFe", "space_group": "F-43m", "property": "magnetic ground state among collinear orders", "method": {"name": "r²SCAN", "program": "dft", "known_error": "On metals of V to Ni other than oxides and halides in our tests, it told rightly whether a magnet has a net moment or is an antiferromagnet in 82 of 96, made strong magnets' net moments 14% too large on average, and gave moments to 13 of 22 that have no magnetic order. Its competing phases and elements may have used any of our builds. Put on one zero, their energies agreed within 0.13 meV per atom in nine of ten, but about one magnetic run in fifty ended in another state."}, "notes": ["The moments are spins alone, and a site's is that within a sphere whose radius is about 0.4 of its atom's shortest bond.", "The values with spin–orbit coupling rest on a further run, with no atom moved and the spins started along c. All the others leave it out.", "r²SCAN puts the magnetic metals Cr, Fe and Co too low in energy beside many of their compounds, so one that has been made can seem unstable, most of all where that element is among its competing phases.", "Plain r²SCAN's moments in the antiferromagnetic metals that we tested were about right where the measured ones are large, but 1 to 2 μB too high where those are about 2 μB or less. Plain r²SCAN also gives moments, small or large, to many metals that have no magnetic order."], "caution": "Some of these results are doubtful; see the notes after them.", "values": {"magnetic_order": "antiferromagnetic", "kind_of_order_is_decided_in_this_method": true, "net_moment_μB_per_formula_unit": 0.0, "site_moments_μB": {"Mn": [0.25, -0.25], "Fe": [0.92, -0.92]}, "with_spin_orbit": {"sizes_of_spin_moments_μB": {"Mn": 0.23, "Fe": 0.89}}, "without_it_on_the_same_k_points": {"sizes_of_spin_moments_μB": {"Mn": 0.24, "Fe": 0.93}}, "list_of_orders": [{"order": "the ground state's order (spins opposed in 2/3 of the Fe–Fe pairs at 4.36 Å)", "energy_meV_per_magnetic_atom": -14.2}, {"order": "spins opposed in half of the Fe–Fe pairs at 4.36 Å (0.4 to 1.1 μB on Fe)", "energy_meV_per_magnetic_atom": -9.7}, {"order": "no moments", "energy_meV_per_magnetic_atom": 0}]}, "structure": {"cell": {"a": 6.181}, "sites": [["Hf", "4a", 0, 0, 0], ["Nb", "4b", 0.5, 0.5, 0.5], ["Mn", "4c", 0.25, 0.25, 0.25], ["Fe", "4d", 0.75, 0.75, 0.75]], "relaxed_in": "r²SCAN", "starting_structure": "a calculated one from the Alexandria database"}, "ground_state": {"method": "r²SCAN", "program": "dft", "energy_above_hull_meV_per_atom": 162}, "notes_on_the_results": {"notes": ["By their coarse meshes of k-points, the list's energies can be several meV off.", "Spins are opposed in 2/3 of the Fe–Fe pairs at 4.37 Å and in none at 6.18 Å. The spins form alternating (100) layers, 3.1 Å apart.", "This is the lowest state found from 15 collinear starts. The list's distances and energies, per Fe, are from rougher runs with fewer k-points, on the structure relaxed from parallel spins. With the two compared states relaxed and with the full k-points, this state lies 9.0 meV per Fe below the state without moments."]}}